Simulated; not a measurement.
{"material": "amorphous Ta₅₉Al₁₈Zr₁₈Ba₅ oxide", "nominal_atomic_percent": {"Al": 5.71, "Ba": 1.58, "O": 68.3, "Ta": 18.7, "Zr": 5.71}, "how_its_cells_were_made": "The learned potential PET-MAD-S 1.6 cooled 6 melts of about 98 atoms (starting temperature 4200 to 4400 K) at 92 to 97 K/ps, with its pressure corrected to DFT's, to 45% of their starting temperature, and then to 300 K in a few ps. VASP, in r²SCAN+rVV10 without spin, then relaxed each glass's atoms and volume at 0 K. Springs kept the hot anions from pairing. So fast a quench leaves more disorder than a real glass has, and the composition may really crystallise or unmix.", "cell": "Number 6 of 6. One cell's values scatter about the glass's.", "atoms_in_the_cell": {"Al": 6, "Ba": 1, "O": 67, "Ta": 18, "Zr": 6}, "structure": {"method": "A learned potential's quench, last relaxed in r²SCAN+rVV10 by our DFT code.", "cubic_cell_side_angstrom": 11.061, "positions_angstrom": {"Al": [[6.12, 3.81, 3.18], [9.82, 9.17, 7.98], [10.17, 1.79, 6.06], [2.5, 7.88, 0.88], [3.17, 5.94, 8.25], [0.21, 2.19, 9.06]], "Ba": [[9.14, 5.88, 2.1]], "O": [[5.92, 10.79, 5.3], [10.11, 6.07, 10.77], [8.52, 10.37, 7.7], [7.44, 6.57, 9.15], [7.02, 6.23, 6.19], [0.73, 7.32, 5.92], [6.16, 6.97, 1.5], [3.42, 2.6, 5.45], [0.68, 0.07, 3.72], [10.23, 10.28, 1.36], [7.25, 1.16, 6.8], [5.34, 4.64, 10.17], [8.66, 0.39, 10.14], [9.37, 7.61, 7.19], [0.81, 1.91, 5.55], [7.67, 10.25, 3.53], [7.6, 4.5, 3.8], [9.05, 4.93, 7.34], [3.06, 4.88, 6.8], [10.8, 8.47, 3.36], [2.47, 5.15, 9.61], [4.73, 6.41, 7.56], [3.59, 5.25, 1.8], [4.57, 1.06, 7.45], [7.18, 10.37, 1.12], [2.38, 0.99, 1.67], [8.35, 8.23, 0.97], [9.99, 1.71, 7.87], [5.64, 9.31, 8.81], [1.67, 2.57, 8.11], [6.33, 3.45, 6.13], [0.13, 5.98, 8.55], [1.9, 3.39, 3.41], [1.43, 6.5, 0.75], [8.06, 3.19, 9.13], [5.86, 4.12, 1.48], [4.98, 4.68, 4.19], [2.67, 6.04, 4.39], [7.01, 8.74, 6.33], [3.91, 9.61, 6.79], [10.75, 3.72, 9.73], [4.79, 7.55, 5.03], [0.77, 1.01, 10.21], [3.93, 7.24, 0.02], [3.72, 0.4, 4.32], [9.18, 3.09, 5.52], [0.95, 4.05, 0.96], [6.95, 1.95, 0.93], [6.34, 1.63, 9.46], [2.35, 7.47, 8.02], [1.96, 9.43, 0.3], [9.85, 8.99, 9.71], [8.0, 4.49, 0.08], [2.53, 8.06, 2.64], [2.45, 10.17, 8.62], [2.27, 9.03, 5.08], [0.54, 4.5, 6.12], [9.41, 6.0, 5.07], [6.19, 2.04, 3.6], [0.26, 9.69, 7.29], [9.33, 0.51, 5.21], [9.2, 9.22, 5.21], [0.49, 5.96, 3.23], [5.19, 9.32, 2.81], [7.64, 7.63, 3.61], [3.89, 0.38, 10.28], [9.02, 1.25, 2.64]], "Ta": [[9.03, 9.81, 0.1], [4.3, 10.63, 8.53], [4.21, 5.83, 5.38], [6.64, 3.28, 10.67], [6.84, 8.68, 2.22], [7.78, 10.55, 5.86], [8.3, 7.51, 5.39], [8.01, 1.29, 8.62], [4.95, 5.79, 0.64], [1.27, 7.64, 3.98], [2.18, 0.17, 0.02], [7.89, 4.38, 5.69], [10.67, 6.0, 6.79], [7.31, 0.87, 2.42], [1.81, 4.91, 2.38], [0.76, 5.24, 10.45], [1.93, 3.24, 6.44], [1.98, 8.99, 7.09]], "Zr": [[4.3, 9.53, 4.66], [5.26, 1.69, 5.68], [2.12, 1.37, 3.7], [10.01, 10.39, 3.48], [8.93, 5.17, 9.41], [6.31, 7.54, 7.92]]}}, "density": {"method": "The volume that VASP's r²SCAN+rVV10 gave after the learned potential's quench.", "known_error": "It was 4% from the measured density (root mean square) in 45 oxide glasses and dense films.", "g_per_cm3": 6.35}, "thermal_conductivity": {"method": "Calculated by the harmonic theory of Allen and Feldman, in r²SCAN+rVV10 without spin, by our plane-wave PAW DFT code. That relaxed the cell's atoms again at its volume, to 0.003 eV/Å, and found its force constants by perturbation theory, at 500 eV and Γ. They were interpolated to 4×4×4 wavevectors, with the long-ranged forces of the Born charges. A mode's diffusivity sums its couplings to the others by the heat flux, and we gave that sum's delta function a Gaussian's standard deviation of 1.2 meV, which is four spacings of the lower half of the modes. The modes have Bose–Einstein statistics, and the structure is frozen at every temperature. Anharmonicity, the long free paths of sound waves, any electrons' heat and a film's interfaces are left out.", "known_error": "It usually reads low, and it failed its check on films. For about 55 bulk oxide glasses at room temperature, it gave a median 0.8 of the measured value, and 0.65 to 1.1 for eight in ten. About a quarter of those were measured as diffusivities, which we multiplied by our own heat capacities. For 19 oxide and nitride films the median was 0.8 too, but that range was 0.5 to 1.6, and it predicted the changes between one laboratory's films no better than assuming none. In–Zn and In–Ga–Zn oxides read 0.45 to 0.75, and no oxide of Hf or Zr could be checked. Other temperatures are nearly unchecked, and the cold values can be much lower still, as Si₃N₄'s was at 100 K.", "at_300_k_w_per_m_k": 0.688, "along_x_y_and_z_at_300_k_w_per_m_k": [0.642, 0.761, 0.661], "by_temperature_w_per_m_k": {"100 K": 0.348, "150 K": 0.474, "200 K": 0.566, "250 K": 0.636, "300 K": 0.688, "400 K": 0.758, "500 K": 0.799, "600 K": 0.825}}, "dielectric_response": {"method": "Perturbation theory in r²SCAN+rVV10 by our DFT code, on a shifted 2×2×2 mesh, with the ions' part from the harmonic modes at Γ. One soft mode can dominate that part in a cell.", "known_error": "These weren't themselves checked against measurements. In 356 oxide cells both constants were a median 2% above those of a method in VASP, whose static constant erred by about 25% against measured oxides. That one was 1.6 to 1.8 times too high for five of nine films with much La or Zr, and only 0.4 to 0.6 of the four highest measured constants, those of Nb₂O₅, SrTa₂O₆, LaLuO₃ and a bismuth borate.", "electronic_dielectric_constant": 3.88, "static_dielectric_constant": 14.9, "mean_born_charges_e": {"Al": 3.2, "Ba": 2.9, "O": -2.3, "Ta": 5.54, "Zr": 5.42}}, "run_times": ["r²SCAN+rVV10 relaxation, perturbation theory with a field and Allen–Feldman sums in our DFT code (98 atoms): 477 s on 16 vCPUs (AMD EPYC)."]}